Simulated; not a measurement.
{"material": "amorphous Si₅₃Mg₃₉B₈ oxynitride with 27% N", "nominal_atomic_percent": {"B": 3.36, "Mg": 16.36, "N": 15.67, "O": 42.37, "Si": 22.24}, "how_its_cells_were_made": "The learned potential PET-MAD-S 1.6 cooled 6 melts of about 98 atoms (starting temperature 3900 to 4400 K) at 110 to 120 K/ps, with its pressure corrected to DFT's, to 45% of their starting temperature, and then to 300 K in a few ps. VASP, in r²SCAN+rVV10 without spin, then relaxed each glass's atoms and volume at 0 K. Springs kept the hot anions from pairing. So fast a quench leaves more disorder than a real glass has, and the composition may really crystallise or unmix.", "caution": "Some of these results are doubtful; see the notes after them.", "cells": 6, "density": {"method": "The volume that VASP's r²SCAN+rVV10 gave after the learned potential's quench.", "known_error": "It was 4% from the measured density (root mean square) in 45 oxide glasses and dense films.", "g_per_cm3": 2.77}, "thermal_conductivity": {"method": "Calculated by the harmonic theory of Allen and Feldman, in r²SCAN+rVV10 without spin, by our plane-wave PAW DFT code. That relaxed each cell's atoms again at its volume, to 0.003 eV/Å, and found its force constants by perturbation theory, at 500 eV and Γ. They were interpolated to 4×4×4 wavevectors, with the long-ranged forces of the Born charges. A mode's diffusivity sums its couplings to the others by the heat flux, and we gave that sum's delta function a Gaussian's standard deviation of 1.5 to 1.6 meV, which is four spacings of the lower half of the modes. The modes have Bose–Einstein statistics, and the structure is frozen at every temperature. Anharmonicity, the long free paths of sound waves, any electrons' heat and a film's interfaces are left out.", "known_error": "It usually reads low, and it failed its check on films. For about 55 bulk oxide glasses at room temperature, it gave a median 0.8 of the measured value, and 0.65 to 1.1 for eight in ten. About a quarter of those were measured as diffusivities, which we multiplied by our own heat capacities. For 19 oxide and nitride films the median was 0.8 too, but that range was 0.5 to 1.6, and it predicted the changes between one laboratory's films no better than assuming none. In–Zn and In–Ga–Zn oxides read 0.45 to 0.75, and no oxide of Hf or Zr could be checked. Other temperatures are nearly unchecked, and the cold values can be much lower still, as Si₃N₄'s was at 100 K.", "numerical_tests": "In tests on three to fourteen oxide cells each, other k-points, a higher cutoff or HSE06 moved the value at 300 K by under 2%. Twice the atoms moved Al₂O₃'s by 2%, and SiO₂'s by −1 ± 8%. VASP's force constants, with our own sum, agreed within 3% in two cells.", "at_300_k_w_per_m_k": 1.1, "its_standard_error_over_the_cells": 0.03, "by_cell_at_300_k_w_per_m_k": {"1": 1.01, "2": 1.09, "3": 1.14, "4": 1.23, "5": 1.11, "6": 1.03}, "thermal_diffusivity_at_300_k_mm2_per_s": 0.502, "by_temperature_w_per_m_k": {"100 K": 0.488, "150 K": 0.726, "200 K": 0.894, "250 K": 1.01, "300 K": 1.1, "400 K": 1.21, "500 K": 1.28, "600 K": 1.32}}, "minimum_thermal_conductivity": {"method": "Cahill and Pohl's formula, for comparison, with the speeds of sound from Voigt's averages of VASP's r²SCAN+rVV10 elastic constants. For those a learned potential proposed how the ions follow a strain.", "known_error": "For about 75 oxides and nitrides, the value at 300 K was a median 1.0 times the measured one, and 0.7 to 1.6 for eight in ten. Such cells' Young's moduli average about a fifth under the measured ones, so the speeds are probably a tenth low.", "longitudinal_and_transverse_speeds_km_per_s": [7.33, 4.15], "at_300_k_w_per_m_k": 1.3, "at_high_temperature_w_per_m_k": 1.7}, "thermodynamics": {"method": "Our harmonic sums over the same r²SCAN+rVV10 modes of our DFT code, at constant volume.", "known_error": "They weren't checked against measurements. They leave out anharmonicity, expansion, the glass transition and the configurational entropy.", "heat_capacity_j_per_g_k": {"100 K": 0.254, "150 K": 0.427, "200 K": 0.573, "250 K": 0.693, "300 K": 0.791, "400 K": 0.933, "500 K": 1.03, "600 K": 1.09}, "vibrational_entropy_at_300_k_j_per_k_and_mole_of_atoms": 13.6, "zero_point_energy_mev_per_atom": 98.0}, "vibrations": {"method": "Our sums over the same harmonic r²SCAN+rVV10 modes and Allen–Feldman diffusivities of our DFT code, with the cells pooled. A participation ratio is 1 where all atoms share a mode's energy equally.", "known_error": "They weren't checked against measurements. In four cells of various glasses, VASP's wavenumbers agreed within about 5 cm⁻¹ (root mean square). So small a cell describes the lowest band poorly, and overstates a localised mode's participation ratio.", "columns": ["per cent of the modes", "their mean diffusivity in mm²/s", "per cent of the conductivity at 300 K", "their mean participation ratio at Γ", "per cent of the infrared intensity at Γ, by the Born charges of every cell"], "by_wavenumber_per_cm": {"0 to 100": [3.1, 1.136, 11.2, 0.38, 0.3], "100 to 200": [12.1, 0.708, 26.2, 0.43, 1.8], "200 to 300": [14.3, 0.577, 23.6, 0.43, 3.7], "300 to 400": [13.8, 0.488, 17.3, 0.46, 6.0], "400 to 500": [12.1, 0.4, 10.8, 0.46, 9.3], "500 to 600": [10.0, 0.296, 5.6, 0.38, 8.4], "600 to 700": [6.1, 0.2, 1.9, 0.26, 4.9], "700 to 800": [5.7, 0.159, 1.1, 0.22, 6.6], "800 to 900": [5.2, 0.118, 0.6, 0.15, 13.3], "900 to 1000": [7.1, 0.183, 0.9, 0.17, 19.6], "1000 to 1100": [5.6, 0.215, 0.7, 0.15, 11.9], "1100 to 1200": [2.9, 0.165, 0.2, 0.07, 6.5], "1200 to 1300": [0.8, 0.105, 0.0, 0.04, 2.3], "1300 to 1400": [0.5, 0.106, 0.0, 0.03, 2.5], "1400 to 1500": [0.4, 0.079, 0.0, 0.02, 1.3], "1500 to 1600": [0.1, 0.037, 0.0, 0.02, 0.3], "1800 to 1900": [0.1, 0.109, 0.0, 0.04, 0.7], "1900 to 2000": [0.1, 0.043, 0.0, 0.02, 0.3]}}, "dielectric_response": {"method": "Perturbation theory in r²SCAN+rVV10 by our DFT code, on a shifted 2×2×2 mesh, with the ions' part from the harmonic modes at Γ. One soft mode can dominate that part in a cell, so these are medians over every cell.", "known_error": "These weren't themselves checked against measurements. In 356 oxide cells both constants were a median 2% above those of a method in VASP, whose static constant erred by about 25% against measured oxides. That one was 1.6 to 1.8 times too high for five of nine films with much La or Zr, and only 0.4 to 0.6 of the four highest measured constants, those of Nb₂O₅, SrTa₂O₆, LaLuO₃ and a bismuth borate.", "electronic_dielectric_constant": 2.9, "static_dielectric_constant": 7.59, "mean_born_charges_e": {"B": 1.97, "Mg": 2.07, "N": -2.1, "O": -1.8, "Si": 3.1}}, "notes_on_the_results": {"caution": ["In these cells, as last relaxed in r²SCAN+rVV10 by our DFT code, boron has only two neighbours within 2 Å at 3 of 20 sites. The learned potential's fast quench often leaves such atoms, which a real glass needn't have. In r²SCAN+rVV10, cells with them typically have a harmonic mode at 1,800 to 2,100 cm⁻¹, which cells without them lack."]}, "run_times": ["r²SCAN+rVV10 relaxation, perturbation theory with a field and Allen–Feldman sums in our DFT code, 6 runs (95 to 100 atoms): 359 to 640 s each on 16 vCPUs (AMD EPYC)."]}